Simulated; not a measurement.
{"formula": "SiC", "space_group": "P6_3mc", "property": "point defect", "of": {"defect": "Be on Si's site", "site": ["Si", "2b", "1/3", "2/3", 0.2501]}, "method": {"name": "DD-RSH-CAM supercell at one k-point, with the atoms relaxed from where r²SCAN left them after a search in PBEsol, and corrected for its size, with r²SCAN's changes of energy in a larger supercell of 184 atoms", "program": "VASP 6.6.1, with our DFT code for the band gap and the permittivities, and pydefect 0.10.1 for the correction", "known_error": "This sort of defect wasn't checked systematically, but donors' levels deeper than 0.1 eV were 0.4 eV from measured ones on average, and anion vacancies' 0.2 eV; those tests had no larger supercell and no relaxation in the hybrid. This method failed a later check on impurities of many sorts, though it would have passed without the cases in Ge. It missed 6 of 24 measured levels, and we allowed at most a fifth. With each missed one put at a band edge, it was off by 19% of the gap on average, and a guess of mid-gap by 28%. That leaves out 82 more, which it hadn't settled or hadn't been run for. Of the 17 in hosts other than Ge it missed 3, and was off by 14%, against that guess's 25%."}, "notes": ["VASP then relaxed the perfect cell and five of the defect's structures in DD-RSH-CAM, on the same lattice. The perfect cell's atoms hardly moved. The valence-band top is the perfect cell's highest level, moved by r²SCAN's step from its k-point to the true top, and the gap of 3.4 eV is DD-RSH-CAM's by our DFT code. DD-RSH-CAM's share of exact exchange falls from 100% at short range to 15% at long range, which is the inverse of the crystal's electronic permittivity, and is half way between at 0.3 Å.", "Each charge's spin was chosen at a k-point that splits degenerate levels, and in PBEsol unless another came close there, so a higher one may be the true one. Only the nearest neighbours are listed, so longer bonds may be left out. An element's sites are numbered in the order in which the structure lists them.", "The remaining notes are on the crystal's structure and ground state.", "A crystal with this formula and space group has been made, but this one began from another, predicted structure, and needn't have the same arrangement of atoms.", "The gap in r²SCAN is typically 20 to 30% too narrow, by our tests."], "structure": {"cell": {"a": 3.078, "c": 10.076}, "sites": [["Si", "2a", 0, 0, 0], ["Si", "2b", "1/3", "2/3", 0.2501], ["C", "2a", 0, 0, 0.1874], ["C", "2b", "1/3", "2/3", 0.4381]], "relaxed_in": "r²SCAN", "starting_structure": "a calculated one from the Alexandria database"}, "values": {"host_band_gap_eV": 3.36, "stable_charges": [0, -1, -2], "transition_levels": [{"charges": "0/-1", "above_valence_band_eV": 0.6, "below_conduction_band_eV": 2.76}, {"charges": "-1/-2", "above_valence_band_eV": 1.36, "below_conduction_band_eV": 2.0}], "capture_of_a_carrier": {"charge_before": -1, "captures": "electron", "zero_phonon_line_eV": 2.0, "relaxation_energy_eV": 0.69, "mean_phonon_energy_meV": 70, "huang_rhys_factor": 9.8, "classical_barrier_to_nonradiative_capture_eV": 0.62, "emission_peak_if_radiative_eV": 1.31, "emission_width_at_300_K_eV": 0.55}}, "measured": ["Measured on SiC (phase not stated): defect level above the valence band 0.42 eV (for Be, acceptor, simplified-model analysis, Hall measurements).", "Measured on SiC (6H, P63mc): defect level above the valence band 0.6 eV (for Be, acceptor, one of several levels listed).", "Measured on SiC (phase not stated): defect level above the valence band 0.42 eV (for Be, Hall mobility, acceptor, one of two levels of double acceptor, simplified analysis, Hall measurements).", "Measured on SiC (6H, P63mc): defect level above the valence band 0.42 eV (for Be, acceptor, shallow Be centres at Si site).", "Measured on SiC (6H, P63mc): defect level above the valence band 0.6 eV (for Be, acceptor, second of two levels, p-type, Hall effect).", "Measured on SiC (6H, P63mc): defect level above the valence band 320 meV (for Be, 280 to 420 K, acceptor, photoluminescence).", "Measured on SiC (phase not stated): defect level above the valence band 0.6 eV (for Be, acceptor, second of two levels, simplified model analysis, Hall measurements).", "Measured on SiC (6H, P63mc): defect level above the valence band 600 meV (for Be, 300 to 1000 K, acceptor, second of two levels, Hall data)."], "ground_state": {"method": "r²SCAN", "program": "our DFT code", "energy_above_hull_meV_per_atom": 0, "magnetic_order": "none"}, "notes_on_the_results": {"notes": ["Charges from +2 to −2 were calculated, in a supercell of 96 atoms whose images lie 10.1 Å apart. There, at one mean-value k-point, away from Γ, VASP relaxed 40 defect structures with PBEsol, and then, with r²SCAN, the best at each charge that the defect held. A relaxation stops, often at its first step in the second functional, once it is predicted to gain under 4 meV more in the first or 8 meV in the second, and that gain is counted. One that runs out of steps may have up to 50 meV left. The size correction (after Kumagai and Oba) uses a static permittivity of 9.8 to 10.4 by axis. Each of two sites of Si had its own search through the charges. The numbers here are for the site Si2, on which the defect costs least in PBEsol at a charge of −2.", "With r²SCAN, VASP also relaxed the states that are stable or nearly so in a larger supercell, of 184 atoms whose images lie 13.0 Å apart, and corrected them likewise. That changed their energies by +0.03 eV at −1 and −0.03 eV at −2. DD-RSH-CAM wasn't run in that cell, and its energies at those charges are given the same changes.", "As the Fermi level rises through the gap, the defect's charge goes from 0 to −1, then −2. (0/−1) lies 0.60 eV above the valence-band top and 2.76 eV below the conduction-band bottom. (−1/−2) lies 1.36 eV above the valence-band top and 2.00 eV below the conduction-band bottom. No positive state was found to be stable in the gap.", "Counting from the valence-band top, the study from r²SCAN's energies, in HSE06's gap of 3.1 eV, has (0/−1) not settled; (−1/−2) at 1.24 eV. That puts (−1/−2) 1.90 eV below HSE06's conduction-band bottom. That study's energy at a charge of −1 isn't plain r²SCAN's, whose self-interaction tends to spread a carrier. The trapped hole's energy is taken from its orbital, as calculated in the same structure without that carrier.", "At a charge of −2, it has 4 C at 1.89 Å, where Si had 4 C at 1.89 Å. At a charge of −1, with one unpaired electron and 52% of the atoms' spin on one C, it has 3 C at 1.82 Å, where Si had 4 C at 1.89 Å (of which 1 C is now 2.28 Å away). At a charge of 0, with two unpaired electrons and 52% of the atoms' spin on three C, it has 4 C at 1.77 to 2.05 Å, where Si had 4 C at 1.89 Å.", "The defect's own relaxation in DD-RSH-CAM gained 0.05 eV at 0, 0.15 eV at −1 and 0.00 eV at −2. With self-interaction taken out, the study in r²SCAN traps a hole 1.24 eV from the valence-band top, at a charge of −1. Methods can differ by half an eV or more on such a carrier, even on one structure.", "At a charge of −1 the defect can capture an electron from the conduction-band bottom, which frees 2.00 eV. The atoms then move, by 1.1 amu^½ Å in mass-weighted distance, and give 0.69 eV to phonons, so the emission peaks at 1.31 eV. Of that relaxation, 0.09 eV is the correction for the cell's size, mostly for the ions' polarisation beyond it. The motion and its forces are only those within the cell. By the forces that set off that motion, the phonons' mean energy is 70 meV, and so the Huang–Rhys factor is 9.8. That makes the band 0.52 eV wide at half its height in the cold, and 0.55 eV at 300 K. The two states' parabolas cross 0.62 eV up, which is the classical barrier to capture without light. Any error in DD-RSH-CAM's gap passes into these energies. Stiff modes rule the phonons' mean energy, so the Huang–Rhys factor is a lower bound. This hybrid's light wasn't checked against measurement.", "The levels on the other site are only for information, and are from r²SCAN's energies in the first supercell, counted from HSE06's valence-band top. On Si1 it costs 0.07 eV more in mid-gap, and has (0/−1) not settled; (−1/−2) at 1.33 eV. So a lower state on another site may have been missed.", "These further numbers aren't settled. A state at a charge of +2 isn't counted, since a carrier is held only weakly or loosely, and a distortion that wasn't calculated might trap it. If it is counted, then by DD-RSH-CAM's own states, at +2, 0, −1 and −2, the uncounted state at a charge of +2 misses being stable by 0.36 eV. The energy of so spread a hole depends on the cell. At its one k-point, the perfect crystal's highest filled level lies 0.13 eV below the valence-band top, and the hole gains up to 0.27 eV by exchange with itself.", "The functionals r²SCAN, HSE06 and DD-RSH-CAM agree that this defect can turn negative (an acceptor level), and that it is stable at a charge of 0, −1 and −2. A level counts here however deep it is, and needn't dope the crystal. Further charges may be stable in r²SCAN. The one level that can be compared is (−1/−2): r²SCAN, HSE06 and DD-RSH-CAM put it 40%, 37% and 40% of the way up their gaps, and differ by 3% of the gap. Levels that aren't settled in r²SCAN or HSE06 are left out of this comparison, and the functionals may differ more on those. These results aren't independent: each hybrid starts from r²SCAN's structures and spins and tries no other charge, and r²SCAN takes HSE06's band edges.", "Across a series of dopants on Si's site in this crystal, r²SCAN, HSE06 and DD-RSH-CAM agree on the trend of the levels that all three give as values. Among 8 dopants, 39 pairs of those levels have the same charges and lie at least 5% of the gap apart in some functional, and all three put 39 of these pairs in the same order. That leaves out any level that one of them doesn't settle, on which they may agree less. On whether a dopant can turn positive, negative, both or neither anywhere in the gap, they agree for 6 of the 8 whose stable charges all three give."]}, "run_times": {"this_property": ["Our DFT code, r²SCAN DFPT permittivity and Born charges with their ground state (8 atoms, 192 k-points, further k-points of its own for the field's response): 10 s on 4 vCPUs (AMD EPYC).", "Our DFT code, RPA@r²SCAN dielectric matrix at one q-point with its ground state (8 atoms, 9 k-points, 742 empty bands, 150 eV screening cutoff): 9 s on 4 vCPUs (AMD EPYC).", "Our DFT code, DD-RSH-CAM single point (8 atoms, 192 k-points): 10 s on 16 vCPUs (AMD EPYC).", "Our DFT code, DD-RSH-CAM's screened stand-in single point with band energies (8 atoms, 192 k-points, bands at 2 k-points): 21 s on 16 vCPUs (AMD EPYC).", "Our DFT code, r²SCAN single point (8 atoms, 192 k-points): 10 s on 4 vCPUs (Intel Xeon).", "Our DFT code, HSE06 single point with band energies (8 atoms, 192 k-points, bands at 2 k-points): 10 s on 16 vCPUs (Intel Xeon).", "Our DFT code, r²SCAN single point with band energies (8 atoms, 300 k-points, bands at 4 k-points): 7 s on 4 vCPUs (Intel Xeon).", "Our DFT code, r²SCAN DFPT Γ-point phonons, permittivity and Born charges with their ground state (8 atoms, 192 k-points, further k-points of its own for the field's response): 13 s on 16 vCPUs (Intel Xeon).", "pydefect, finite-size charge corrections, 57 runs: 2 to 7 s each on 4 vCPUs, summing to 2.6 min.", "Its runs, timed or not, include those on the perfect crystal, and the semilocal search for the defect's structures."]}}